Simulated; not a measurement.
{"formula": "PdPt4Te8", "space_group": "R-3m", "property": "electric field gradients and quadrupole couplings", "method": {"name": "r²SCAN+rVV10", "program": "our DFT code", "known_error": "These runs use's own PAW data, which differ from the ground state's."}, "notes": ["The gradients are for atoms at rest. Vzz is the tensor's principal value of largest size. A coupling is the size of eQVzz/h, for the isotope's tabulated quadrupole moment Q (Stone, IAEA, INDC(NDS)-0833, 2021). A site's number counts its element's sites in the structure's order.", "Spin–orbit coupling is left out, which can move the gradients at and beside Pt and Te. In our tests it moved some heavy elements' by next to nothing, and Bi's in Bi₂Se₃ by over half."], "caution": "Some of these results are doubtful; see the notes after them.", "structure": {"cell": {"a": 7.933, "c": 18.644}, "sites": [["Pd", "3a", 0, 0, 0], ["Pt", "3b", 0, 0, 0.5], ["Pt", "9d", 0.5, 0, 0.5], ["Te", "6c", 0, 0, 0.2428], ["Te", "18h", 0.1629, 0.8371, 0.0899]], "relaxed_in": "r²SCAN+rVV10", "starting_structure": "a calculated one from the Alexandria database"}, "values": {"sites": {"Pd": {"Vzz_1e21_V_per_m2": 1.75, "asymmetry": 0.0, "isotope": "105Pd", "quadrupole_coupling_size_MHz": 28.0, "highest_NQR_line_MHz": 8.39}, "Pt1": {"Vzz_1e21_V_per_m2": 8.39, "asymmetry": 0.0, "Vzz_axis": "along c"}, "Pt2": {"Vzz_1e21_V_per_m2": 7.51, "asymmetry": 0.54, "Vzz_axis": "at 60° to its shortest bond (to Te)"}, "Te1": {"Vzz_1e21_V_per_m2": -7.02, "asymmetry": 0.0}, "Te2": {"Vzz_1e21_V_per_m2": -5.09, "asymmetry": 0.38}}}, "ground_state": {"method": "r²SCAN+rVV10", "program": "our DFT code", "energy_above_hull_meV_per_atom": 71, "magnetic_order": "none"}, "notes_on_the_results": {"notes": ["By Löwdin's projections in our DFT code, Pt1's d orbitals hold 9.02 electrons, and dxy + dx²−y² − (dxz + dyz)/2 − dz² is −0.02, with z along the axis of Vzz; Pt2's d orbitals hold 8.88 electrons, and dxy + dx²−y² − (dxz + dyz)/2 − dz² is −0.02, with z along the axis of Vzz. These counts move charge from anions to cations, so they compare only between sites with like neighbours, and to about 0.03 electron. A positive imbalance makes Vzz more positive, but uneven p orbitals, which aren't counted, often outweigh it.", "The gradient at Pd, Pt1 and Pt2 is what is left of large parts that cancel. In our repeats of gradients over 0.3 × 10²¹ V/m² that passed our other checks, our DFT code's and VASP's sizes differed by over a quarter at 3 of 36 sites of Pd.", "At Pd, Te1 and Te2, a coarser mesh of k-points may change the gradient by up to a quarter, or by 0.04 × 10²¹ V/m² where it is small.", "We haven't compared a gradient at Pt1 and Pt2 with measurement, so the known error doesn't cover it."]}, "run_times": {"this_property": ["Our DFT code, r²SCAN+rVV10 single point with electric field gradients (13 atoms, 676 k-points): 83 s on 4 vCPUs (Intel Xeon).", "Our DFT code, r²SCAN+rVV10 single point with electric field gradients on a coarser k-mesh as a check (13 atoms, 7×7×7 k-mesh): 1.7 min on 4 vCPUs (Intel Xeon).", "Our DFT code, r²SCAN+rVV10 single point (13 atoms, 7×7×7 k-mesh): 25 s on 16 vCPUs (Intel Xeon).", "Together these used 19 vCPU-minutes."]}}